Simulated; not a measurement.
{"formula": "GdPdSb", "space_group": "P6_3mc", "property": "surface energy and work function", "of": {"face": "(1 0 -1 0)", "termination": "PdSb, with 2 Gd at 1.33 Å beneath it as cut"}, "method": {"name": "r²SCAN on a slab", "program": "dft", "known_error": "In our r²SCAN tests on four faces of Fe and Ni, work functions were 0.25 to 1.0 eV too low, and Fe's mean surface energy matched measurement; other magnets' are untested."}, "notes": ["The slab was started in the crystal's magnetic order, and no other was tried at the face.", "The surface stress is rough: in our test on one face of a metal, it went from 0.8 to 1.9 N/m with the mesh and the thickness.", "The moments are sizes, for each element's outermost atoms, however deep those lie. Each is within a sphere whose radius is about 0.4 of its atom's shortest bond, so a change in that bond at the face changes the value by that alone.", "The cut breaks 11.6 Gd–Pd (2.95 to 3.62 Å), 11.6 Gd–Sb (3.15 to 3.35 Å) and 11.6 Pd–Sb (2.76 Å) bonds per nm², for the two new faces together.", "The slab is bare and stoichiometric. A learned potential (PET-OMat, with Tb for Gd) chose its cut and starting positions, from which r²SCAN relaxed it. A reconstruction may have been missed, and no other thickness was tried.", "The values leave out spin–orbit coupling.", "The remaining notes are on the crystal's structure and ground state.", "A real form can lie above another if it is made at high pressure or temperature. DFT can also misrank two forms, as r²SCAN puts rutile above anatase, and hcp Co above bcc.", "r²SCAN can choose the wrong magnetic order in a metal."], "caution": "The crystal's structure or ground state is in some doubt; see the notes after the results.", "values": {"surface_energy_J_per_m2": 1.24, "work_function_eV": 4.43, "tensile_surface_stress_averaged_over_directions_N_per_m": 1.0, "outer_atoms_move_out_from_slab_middle_A": {"Pd": -0.23, "Sb": 0.04}, "moment_within_spheres_of_topmost_atoms_μB": {"Gd": 7.06}, "their_moment_within_spheres_in_the_crystal_μB": {"Gd": 7.07}}, "structure": {"cell": {"a": 4.595, "c": 7.511}, "sites": [["Gd", "2a", 0, 0, 0], ["Pd", "2b", "1/3", "2/3", 0.1719], ["Sb", "2b", "1/3", "2/3", 0.7732]], "relaxed_in": "r²SCAN", "starting_structure": "a calculated one from the Materials Project", "slab": {"atoms": 24, "thickness_A": 15.9, "surface_cell": {"a": 4.6, "b": 7.51, "gamma": 90.0}}}, "ground_state": {"method": "r²SCAN", "program": "dft", "energy_above_hull_meV_per_atom": 43, "magnetic_order": "antiferromagnetic", "kind_of_order_is_decided_in_this_method": false}, "notes_on_the_results": {"notes": ["Another cut of this face gives 1.36 J/m².", "The remaining notes are on the crystal's structure and ground state.", "The crystal lies 43 meV per atom above another structure of this formula, one built by analogy with a form of YPdSb, in space group F-43m.", "The magnetic order is undecided, since the lowest states are too close to rank with confidence."]}, "run_times": {"this_property": ["The learned potential PET-OMat, first guess at the structure, which DFT may not use (12 atoms): 7 s on 4 vCPUs (Intel Xeon).", "The learned potential PET-OMat, screening and relaxations of candidate slabs, 3 runs (at most 96 atoms): from 55 s (1 face) to 2.9 min (12 faces) on 16 vCPUs, summing to 5.0 min.", "r²SCAN relaxation in a fixed cell, 5 runs (spin-polarised, cell with vacuum): from 2.9 min (24 atoms, 40 k-points, 5 steps) to 20 min (48 atoms, 16 k-points, 8 steps) on 16 vCPUs (Intel Xeon), summing to 34 min.", "r²SCAN single point, 9 runs (spin-polarised): from 71 s (12 atoms, 756 k-points) to 8.2 min (48 atoms, 30 k-points, cell with vacuum) on 16 vCPUs (Intel Xeon), summing to 34 min.", "Together these used 20 vCPU-hours.", "These runs were for 5 cuts of its faces together."]}}